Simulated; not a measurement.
{"material": "YGa₂ on AlSb(110)", "family": "metallic compounds on III–V and II–VI semiconductors", "design": {"semiconductor": "AlSb", "face": "(110)", "contact": "YGa2"}, "name": "YGa₂ on AlSb(110)", "semiconductor": "AlSb", "semiconductor_face": "(110)", "contact": "YGa2", "contact_structure": "relaxed from COD 1523117", "contact_space_group": "P6/mmm", "spin": "none, so any magnetic order is left out", "terminating_element": null, "segregated_element": null, "method": "Periodic cells of alternating semiconductor and contact, each with two interfaces and its own orientation of the contact, which takes the strain. The learned potential PET-MAD chose each cell's endings and arrangement. Our DFT code then relaxed all but the semiconductor's middle in r²SCAN (PAW, 480 eV). A barrier joins r²SCAN's Fermi level to the bulk's HSE06 band edges through the electrostatic potential in that middle, with spin–orbit coupling in the valence edge. It and the interface energy are means of the cell's two interfaces. The interface energy is against the bulk semiconductor and the strained contact, whose strain energy is the learned potential's, at the chemical potentials given, which are in the middle of any range that is left free, and against the pure element for any added atoms. That with no reservoir has each cell at the potentials that favour it least, of those that the two crystals allow. A relaxation has settled once its forces are under 0.12 eV/Å and the next step promises under 0.03 eV, or once they are under 0.35 eV/Å and two steps have gained under 0.03 eV.", "check_against_measurements": {"summary": "This method failed its comparison with measurements on such contacts. Against 47 published barriers of cleanly laid contacts on III–V crystals, nearly all pure metals and two on an antimony-covered face, it was 0.30 eV off (root mean square), and 0.19 eV too low on average. The difference between two contacts on one crystal was 0.22 eV off, which is worse than the 0.17 eV of predicting none, though the difference between two semiconductors under one metal did beat that. These compounds, the ordered alloys and interface energies are unchecked. So these values are this method's, and aren't known to be a real contact's.", "properties": {}}, "notes": ["every interface is clean and at 0 K; the search lets the outer 3 to 4 Å of each crystal mix, which for a reactive metal can take up most or all of the contact, as that may be only 11 Å thick", "the search is short and can miss the lowest arrangement, and the barriers have no image lowering or band bending", "the k-mesh is shifted to leave out the zone's centre, so states at a band's very edge aren't sampled; a negative barrier means that the Fermi level lies in the band, and its size is rough", "VASP supplied the band edges' small steps from the k-mesh to the true extrema, and the spin–orbit shift"], "caution": "Some of these results are doubtful; see the notes after them.", "electron_barrier_eV": 0.82, "hole_barrier_eV": 0.75, "hse06_band_gap_eV": 1.57, "interface_energy_J_per_m2": 0.44, "interface_energy_with_no_reservoir_J_per_m2": 1.1, "values_are": "means over the cells", "cells_without_a_result": 0, "barrier_standard_error_eV": 0.08, "barrier_standard_error_is": "from the 0.14 eV by which such a contact's cells usually scatter", "chemical_potentials_against_the_elements_eV": {"Al": -0.27, "Sb": -0.27, "Y": -1.18, "Ga": -0.59}, "cells": [{"contact_face": "(10-10)", "contact_strains_percent": [4.7, -0.4], "area_angstrom2": 108.0, "formula": "Al46Ga48Sb52Y30", "electron_barrier_eV": 0.82, "hole_barrier_eV": 0.75, "interface_energy_J_per_m2": 0.28, "k_mesh": [4, 2, 1], "largest_force_eV_per_angstrom": 0.099, "relaxation_settled": true, "thickest_mixed_layer_angstrom": 0.0, "contact_atoms": 78, "contact_atoms_over_3.6_angstrom_from_the_semiconductors": 56, "structure_from_the_learned_potential": {"lattice_angstrom": [[8.74, 0.0, 0.0], [0.0, 12.361, 0.0], [4.367, 6.196, 42.533]], "species": ["Ga", "Ga", "Ga", "Ga", "Ga", "Ga", "Ga", "Ga", "Ga", "Ga", "Ga", "Ga", "Y", "Y", "Y", "Y", "Y", "Y", "Sb", "Al", "Sb", "Sb", "Sb", "Sb", "Sb", "Al", "Al", "Sb", "Sb", "Al", "Al", "Al", "Al", "Sb", "Sb", "Sb", "Al", "Al", "Sb", "Al", "Al", "Al", "Al", "Sb", "Sb", "Sb", "Sb", "Al", "Al", "Al", "Al", "Sb", "Sb", "Sb", "Sb", "Al", "Al", "Al", "Al", "Sb", "Sb", "Sb", "Sb", "Al", "Al", "Al", "Al", "Sb", "Sb", "Sb", "Sb", "Al", "Al", "Al", "Al", "Sb", "Sb", "Sb", "Sb", "Al", "Al", "Al", "Al", "Sb", "Sb", "Sb", "Sb", "Al", "Al", "Al", "Al", "Sb", "Sb", "Sb", "Sb", "Sb", "Al", "Al", "Sb", "Sb", "Sb", "Al", "Al", "Al", "Al", "Sb", "Sb", "Al", "Al", "Sb", "Sb", "Sb", "Sb", "Sb", "Al", "Sb", "Y", "Y", "Y", "Y", "Y", "Y", "Ga", "Ga", "Ga", "Ga", "Ga", "Ga", "Ga", "Ga", "Ga", "Ga", "Ga", "Ga", "Y", "Y", "Y", "Y", "Y", "Y", "Ga", "Ga", "Ga", "Ga", "Ga", "Ga", "Ga", "Ga", "Ga", "Ga", "Ga", "Ga", "Y", "Y", "Y", "Y", "Y", "Y", "Ga", "Ga", "Ga", "Ga", "Ga", "Ga", "Ga", "Ga", "Ga", "Ga", "Ga", "Ga", "Y", "Y", "Y", "Y", "Y", "Y"], "cartesian_positions_angstrom": [[4.33, 10.958, -15.449], [0.055, 10.959, -15.452], [4.42, 2.697, -15.364], [8.701, 2.698, -15.363], [0.021, 6.81, -15.349], [4.362, 6.811, -15.348], [6.561, 7.416, -14.338], [2.192, 3.215, -14.298], [2.191, 7.533, -14.323], [6.561, 11.096, -14.252], [6.561, 3.196, -14.057], [2.191, 11.006, -14.073], [4.216, 0.666, -13.211], [0.166, 0.664, -13.211], [4.419, 9.095, -13.003], [8.703, 9.095, -13.004], [4.317, 4.992, -12.859], [0.061, 4.991, -12.859], [2.188, 2.373, -11.809], [6.563, 11.426, -11.777], [6.559, 1.855, -11.687], [6.56, 7.022, -11.718], [2.189, 7.058, -11.718], [0.019, 10.87, -10.165], [4.363, 10.873, -10.167], [2.194, 9.149, -10.005], [6.562, 9.134, -9.953], [4.409, 4.748, -9.704], [8.708, 4.748, -9.705], [6.558, 3.255, -9.434], [2.187, 3.386, -9.375], [4.37, 12.26, -7.709], [0.005, 12.26, -7.71], [2.188, 7.801, -7.672], [6.557, 7.798, -7.64], [2.188, 1.43, -7.624], [8.73, 6.272, -7.597], [4.383, 6.272, -7.596], [6.559, 1.408, -7.588], [2.185, 3.09, -5.463], [2.185, 9.27, -5.463], [6.555, 3.09, -5.463], [6.555, 9.27, -5.463], [0.0, 10.816, -5.463], [0.0, 4.635, -5.463], [4.37, 10.816, -5.463], [4.37, 4.635, -5.463], [4.37, 6.18, -3.278], [4.37, 0.0, -3.278], [0.0, 6.18, -3.278], [0.0, 0.0, -3.278], [2.185, 1.545, -3.278], [2.185, 7.725, -3.278], [6.555, 1.545, -3.278], [6.555, 7.725, -3.278], [6.555, 9.27, -1.092], [6.555, 3.09, -1.092], [2.185, 9.27, -1.092], [2.185, 3.09, -1.092], [4.37, 4.635, -1.092], [4.37, 10.816, -1.092], [0.0, 4.635, -1.092], [0.0, 10.816, -1.092], [0.0, 0.0, 1.092], [0.0, 6.18, 1.092], [4.37, 0.0, 1.092], [4.37, 6.18, 1.092], [6.555, 7.725, 1.092], [6.555, 1.545, 1.092], [2.185, 7.725, 1.092], [2.185, 1.545, 1.092], [2.185, 3.09, 3.278], [2.185, 9.27, 3.278], [6.555, 3.09, 3.278], [6.555, 9.27, 3.278], [0.0, 10.816, 3.278], [0.0, 4.635, 3.278], [4.37, 10.816, 3.278], [4.37, 4.635, 3.278], [4.37, 6.18, 5.463], [4.37, 0.0, 5.463], [0.0, 6.18, 5.463], [0.0, 0.0, 5.463], [2.185, 1.545, 5.463], [2.185, 7.725, 5.463], [6.555, 1.545, 5.463], [6.555, 7.725, 5.463], [2.178, 3.135, 7.6], [6.548, 3.1, 7.626], [2.183, 9.269, 7.625], [6.554, 9.249, 7.644], [8.723, 4.63, 7.662], [4.376, 4.63, 7.662], [8.734, 10.826, 7.669], [4.375, 10.826, 7.67], [2.183, 7.588, 9.758], [0.012, 0.113, 9.789], [4.344, 0.112, 9.789], [2.18, 1.652, 9.792], [6.552, 7.606, 9.814], [6.55, 1.632, 9.846], [8.736, 6.082, 9.906], [4.368, 6.082, 9.906], [6.541, 9.584, 11.55], [2.172, 9.444, 11.604], [0.028, 10.938, 11.892], [4.319, 10.938, 11.893], [2.184, 2.956, 12.124], [6.552, 2.969, 12.178], [8.724, 4.688, 12.347], [4.382, 4.691, 12.351], [6.548, 0.883, 13.898], [2.178, 0.846, 13.894], [2.179, 8.044, 13.858], [2.182, 5.258, 13.952], [6.551, 8.555, 13.978], [8.679, 11.183, 15.044], [4.419, 11.183, 15.043], [4.322, 2.919, 15.183], [0.037, 2.92, 15.183], [4.525, 6.855, 15.386], [8.577, 6.858, 15.388], [6.55, 4.825, 16.244], [2.181, 9.377, 16.236], [2.181, 4.91, 16.427], [6.552, 9.404, 16.471], [6.554, 1.36, 16.504], [2.183, 1.239, 16.515], [4.382, 0.645, 17.528], [8.724, 0.642, 17.528], [4.323, 8.891, 17.539], [0.039, 8.891, 17.541], [8.686, 4.801, 17.625], [4.414, 4.801, 17.626], [2.188, 7.032, 18.748], [6.556, 7.016, 18.739], [2.185, 11.143, 18.729], [6.557, 11.189, 18.796], [2.186, 2.935, 18.887], [6.557, 2.929, 18.938], [0.006, 5.052, 20.024], [4.363, 5.051, 20.025], [0.007, 9.216, 19.958], [4.364, 9.216, 19.958], [0.006, 0.949, 19.967], [4.365, 0.949, 19.967], [2.183, 4.992, 21.16], [6.554, 4.999, 21.161], [2.184, 9.057, 21.141], [6.554, 9.048, 21.132], [2.184, 0.753, 21.143], [6.554, 0.774, 21.149], [4.375, 7.082, 22.354], [0.003, 7.081, 22.354], [4.384, 11.152, 22.353], [-0.006, 11.152, 22.354], [4.367, 2.906, 22.355], [0.011, 2.907, 22.355], [2.187, 4.987, 23.551], [6.557, 4.996, 23.551], [2.188, 9.055, 23.571], [6.558, 9.047, 23.58], [2.188, 0.749, 23.569], [6.558, 0.772, 23.562], [4.364, 5.064, 24.685], [0.007, 5.065, 24.688], [4.366, 9.228, 24.754], [0.008, 9.227, 24.753], [4.367, 0.956, 24.744], [0.008, 0.955, 24.744], [6.558, 7.02, 25.971], [2.19, 7.04, 25.96], [6.561, 11.195, 25.914], [2.189, 11.149, 25.98], [6.563, 2.932, 25.772], [2.192, 2.938, 25.82]]}, "structure_relaxed_in_r2scan": {"lattice_angstrom": [[8.74, 0.0, 0.0], [0.0, 12.361, 0.0], [4.363, 6.221, 42.555]], "species": ["Ga", "Ga", "Ga", "Ga", "Ga", "Ga", "Ga", "Ga", "Ga", "Ga", "Ga", "Ga", "Y", "Y", "Y", "Y", "Y", "Y", "Sb", "Al", "Sb", "Sb", "Sb", "Sb", "Sb", "Al", "Al", "Sb", "Sb", "Al", "Al", "Al", "Al", "Sb", "Sb", "Sb", "Al", "Al", "Sb", "Al", "Al", "Al", "Al", "Sb", "Sb", "Sb", "Sb", "Al", "Al", "Al", "Al", "Sb", "Sb", "Sb", "Sb", "Al", "Al", "Al", "Al", "Sb", "Sb", "Sb", "Sb", "Al", "Al", "Al", "Al", "Sb", "Sb", "Sb", "Sb", "Al", "Al", "Al", "Al", "Sb", "Sb", "Sb", "Sb", "Al", "Al", "Al", "Al", "Sb", "Sb", "Sb", "Sb", "Al", "Al", "Al", "Al", "Sb", "Sb", "Sb", "Sb", "Sb", "Al", "Al", "Sb", "Sb", "Sb", "Al", "Al", "Al", "Al", "Sb", "Sb", "Al", "Al", "Sb", "Sb", "Sb", "Sb", "Sb", "Al", "Sb", "Y", "Y", "Y", "Y", "Y", "Y", "Ga", "Ga", "Ga", "Ga", "Ga", "Ga", "Ga", "Ga", "Ga", "Ga", "Ga", "Ga", "Y", "Y", "Y", "Y", "Y", "Y", "Ga", "Ga", "Ga", "Ga", "Ga", "Ga", "Ga", "Ga", "Ga", "Ga", "Ga", "Ga", "Y", "Y", "Y", "Y", "Y", "Y", "Ga", "Ga", "Ga", "Ga", "Ga", "Ga", "Ga", "Ga", "Ga", "Ga", "Ga", "Ga", "Y", "Y", "Y", "Y", "Y", "Y"], "cartesian_positions_angstrom": [[4.324, 10.932, -15.426], [0.06, 10.932, -15.426], [4.398, 2.696, -15.356], [8.725, 2.697, -15.356], [0.001, 6.826, -15.372], [4.381, 6.825, -15.372], [6.561, 7.291, -14.312], [2.192, 3.155, -14.234], [2.191, 7.282, -14.312], [6.562, 11.039, -14.252], [6.562, 3.118, -14.079], [2.191, 10.962, -14.036], [4.257, 0.645, -13.202], [0.126, 0.645, -13.203], [4.401, 9.026, -13.022], [8.72, 9.026, -13.022], [4.332, 4.968, -12.89], [0.05, 4.968, -12.89], [2.191, 2.232, -11.764], [6.561, 11.369, -11.778], [6.562, 1.892, -11.691], [6.561, 6.965, -11.7], [2.191, 6.999, -11.694], [0.018, 10.891, -10.15], [4.363, 10.892, -10.15], [2.191, 9.162, -10.099], [6.56, 9.124, -10.015], [4.404, 4.73, -9.703], [8.715, 4.73, -9.704], [6.559, 3.259, -9.434], [2.189, 3.364, -9.402], [4.373, 12.271, -7.705], [0.002, 12.271, -7.705], [2.187, 7.845, -7.708], [6.558, 7.82, -7.658], [2.187, 1.435, -7.604], [8.738, 6.283, -7.614], [4.377, 6.283, -7.614], [6.557, 1.417, -7.568], [2.185, 3.09, -5.463], [2.185, 9.27, -5.463], [6.555, 3.09, -5.463], [6.555, 9.27, -5.463], [0.0, 10.816, -5.463], [0.0, 4.635, -5.463], [4.37, 10.816, -5.463], [4.37, 4.635, -5.463], [4.37, 6.18, -3.278], [4.37, 0.0, -3.278], [0.0, 6.18, -3.278], [0.0, 0.0, -3.278], [2.185, 1.545, -3.278], [2.185, 7.725, -3.278], [6.555, 1.545, -3.278], [6.555, 7.725, -3.278], [6.555, 9.27, -1.092], [6.555, 3.09, -1.092], [2.185, 9.27, -1.092], [2.185, 3.09, -1.092], [4.37, 4.635, -1.092], [4.37, 10.816, -1.092], [0.0, 4.635, -1.092], [0.0, 10.816, -1.092], [0.0, 0.0, 1.092], [0.0, 6.18, 1.092], [4.37, 0.0, 1.092], [4.37, 6.18, 1.092], [6.555, 7.725, 1.092], [6.555, 1.545, 1.092], [2.185, 7.725, 1.092], [2.185, 1.545, 1.092], [2.185, 3.09, 3.278], [2.185, 9.27, 3.278], [6.555, 3.09, 3.278], [6.555, 9.27, 3.278], [0.0, 10.816, 3.278], [0.0, 4.635, 3.278], [4.37, 10.816, 3.278], [4.37, 4.635, 3.278], [4.37, 6.18, 5.463], [4.37, 0.0, 5.463], [0.0, 6.18, 5.463], [0.0, 0.0, 5.463], [2.185, 1.545, 5.463], [2.185, 7.725, 5.463], [6.555, 1.545, 5.463], [6.555, 7.725, 5.463], [2.184, 3.138, 7.61], [6.554, 3.108, 7.638], [2.184, 9.286, 7.628], [6.554, 9.263, 7.644], [8.73, 4.637, 7.654], [4.378, 4.637, 7.654], [8.732, 10.85, 7.675], [4.377, 10.85, 7.675], [2.184, 7.613, 9.738], [0.008, 0.144, 9.812], [4.358, 0.144, 9.812], [2.183, 1.686, 9.82], [6.554, 7.624, 9.792], [6.553, 1.695, 9.893], [8.742, 6.106, 9.891], [4.366, 6.106, 9.892], [6.552, 9.57, 11.574], [2.181, 9.458, 11.602], [0.029, 10.931, 11.885], [4.334, 10.931, 11.885], [2.183, 2.97, 12.187], [6.553, 3.008, 12.281], [8.724, 4.737, 12.333], [4.381, 4.736, 12.334], [6.552, 0.843, 13.868], [2.182, 0.813, 13.871], [2.183, 8.095, 13.861], [2.183, 5.216, 13.953], [6.553, 8.438, 13.936], [8.694, 11.178, 15.068], [4.411, 11.178, 15.068], [4.341, 2.874, 15.196], [0.024, 2.874, 15.196], [4.488, 6.853, 15.375], [8.618, 6.853, 15.376], [6.553, 4.808, 16.207], [2.183, 9.327, 16.248], [2.183, 4.886, 16.426], [6.553, 9.364, 16.405], [6.553, 1.133, 16.484], [2.183, 1.135, 16.484], [4.364, 0.679, 17.546], [8.743, 0.679, 17.546], [4.346, 8.908, 17.527], [0.02, 8.908, 17.527], [8.685, 4.782, 17.598], [4.421, 4.782, 17.598], [2.183, 7.017, 18.765], [6.553, 6.996, 18.745], [2.183, 11.138, 18.739], [6.553, 11.165, 18.765], [2.183, 2.916, 18.85], [6.553, 2.907, 18.875], [0.005, 5.041, 19.996], [4.362, 5.041, 19.996], [0.001, 9.157, 19.951], [4.366, 9.157, 19.951], [0.002, 0.928, 19.97], [4.364, 0.927, 19.969], [2.183, 4.947, 21.156], [6.554, 4.959, 21.153], [2.183, 9.059, 21.142], [6.554, 9.059, 21.138], [2.183, 0.759, 21.148], [6.553, 0.785, 21.15], [4.37, 7.045, 22.363], [-0.003, 7.045, 22.363], [4.372, 11.146, 22.362], [-0.004, 11.146, 22.362], [4.368, 2.917, 22.363], [-0.001, 2.917, 22.364], [2.184, 4.956, 23.568], [6.554, 4.968, 23.571], [2.184, 9.069, 23.583], [6.554, 9.067, 23.587], [2.184, 0.768, 23.577], [6.554, 0.794, 23.575], [4.363, 5.04, 24.729], [0.006, 5.041, 24.729], [4.367, 9.157, 24.774], [0.001, 9.158, 24.774], [4.366, 0.929, 24.757], [0.003, 0.929, 24.757], [6.554, 7.003, 25.98], [2.184, 7.023, 25.96], [6.553, 11.173, 25.96], [2.183, 11.146, 25.986], [6.555, 2.914, 25.853], [2.184, 2.922, 25.874]]}}, {"contact_face": "(10-10)", "contact_strains_percent": [5.6, -1.3], "area_angstrom2": 108.0, "formula": "Al41Ga48Sb46Y31", "electron_barrier_eV": 0.85, "hole_barrier_eV": 0.72, "interface_energy_J_per_m2": 0.41, "rough_electron_barriers_at_the_semiconductors_upper_and_lower_faces_from_the_field_in_its_middle_eV": [0.91, 0.79], "depth_of_the_deepest_atom_whose_bonding_differs_from_the_bulks_angstrom": 6.6, "k_mesh": [4, 2, 1], "largest_force_eV_per_angstrom": 0.07, "relaxation_settled": true, "thickest_mixed_layer_angstrom": 0.9, "contact_atoms": 79, "contact_atoms_over_3.6_angstrom_from_the_semiconductors": 58, "structure_from_the_learned_potential": {"lattice_angstrom": [[8.74, 0.0, 0.0], [0.0, 12.361, 0.0], [2.054, 4.846, 39.883]], "species": ["Ga", "Ga", "Ga", "Ga", "Ga", "Ga", "Ga", "Ga", "Ga", "Ga", "Ga", "Ga", "Y", "Y", "Y", "Y", "Y", "Y", "Sb", "Sb", "Sb", "Al", "Al", "Y", "Sb", "Sb", "Al", "Sb", "Sb", "Al", "Al", "Sb", "Sb", "Sb", "Al", "Al", "Al", "Sb", "Al", "Al", "Al", "Al", "Al", "Sb", "Sb", "Sb", "Sb", "Al", "Al", "Al", "Al", "Sb", "Sb", "Sb", "Sb", "Al", "Al", "Al", "Al", "Sb", "Sb", "Sb", "Sb", "Al", "Al", "Al", "Al", "Sb", "Sb", "Sb", "Sb", "Al", "Al", "Al", "Al", "Sb", "Sb", "Sb", "Sb", "Al", "Al", "Al", "Al", "Sb", "Sb", "Sb", "Sb", "Sb", "Sb", "Al", "Al", "Sb", "Sb", "Al", "Al", "Al", "Al", "Sb", "Sb", "Al", "Al", "Sb", "Sb", "Sb", "Sb", "Sb", "Y", "Y", "Y", "Y", "Y", "Y", "Ga", "Ga", "Ga", "Ga", "Ga", "Ga", "Ga", "Ga", "Ga", "Ga", "Ga", "Ga", "Y", "Y", "Y", "Y", "Y", "Y", "Ga", "Ga", "Ga", "Ga", "Ga", "Ga", "Ga", "Ga", "Ga", "Ga", "Ga", "Ga", "Y", "Y", "Y", "Y", "Y", "Y", "Ga", "Ga", "Ga", "Ga", "Ga", "Ga", "Ga", "Ga", "Ga", "Ga", "Ga", "Ga", "Y", "Y", "Y", "Y", "Y", "Y"], "cartesian_positions_angstrom": [[2.432, 3.224, -15.25], [6.776, 3.249, -15.238], [6.766, 7.322, -15.203], [2.434, 7.384, -15.162], [6.881, 11.393, -15.14], [2.413, 11.327, -15.121], [2.087, 1.142, -14.117], [6.548, 1.169, -14.091], [2.295, 5.22, -13.906], [6.435, 9.367, -13.875], [6.598, 5.242, -13.888], [2.224, 9.386, -13.56], [0.209, 7.146, -13.199], [4.464, 7.256, -12.976], [0.107, 3.224, -12.931], [0.088, 11.589, -12.857], [4.421, 11.597, -12.842], [4.448, 3.23, -12.863], [2.327, 1.322, -11.532], [6.599, 1.301, -11.51], [7.036, 8.432, -11.402], [6.698, 5.574, -11.378], [2.274, 5.804, -11.364], [1.897, 8.996, -10.597], [4.464, 4.854, -10.108], [0.136, 4.714, -10.02], [0.096, 1.81, -9.829], [4.242, 10.895, -9.775], [8.694, 11.173, -9.622], [6.492, 9.698, -9.182], [2.129, 10.798, -7.869], [6.531, 1.867, -7.824], [2.155, 1.679, -7.736], [2.19, 7.752, -7.744], [4.354, 6.153, -7.696], [4.429, 0.177, -7.65], [0.063, 6.15, -7.654], [6.582, 7.641, -7.547], [8.617, 0.317, -7.351], [2.185, 3.09, -5.463], [2.185, 9.27, -5.463], [6.555, 3.09, -5.463], [6.555, 9.27, -5.463], [0.0, 10.816, -5.463], [0.0, 4.635, -5.463], [4.37, 10.816, -5.463], [4.37, 4.635, -5.463], [4.37, 6.18, -3.278], [4.37, 0.0, -3.278], [0.0, 6.18, -3.278], [0.0, 0.0, -3.278], [2.185, 1.545, -3.278], [2.185, 7.725, -3.278], [6.555, 1.545, -3.278], [6.555, 7.725, -3.278], [6.555, 9.27, -1.092], [6.555, 3.09, -1.092], [2.185, 9.27, -1.092], [2.185, 3.09, -1.092], [4.37, 4.635, -1.092], [4.37, 10.816, -1.092], [0.0, 4.635, -1.092], [0.0, 10.816, -1.092], [0.0, 0.0, 1.092], [0.0, 6.18, 1.092], [4.37, 0.0, 1.092], [4.37, 6.18, 1.092], [6.555, 7.725, 1.092], [6.555, 1.545, 1.092], [2.185, 7.725, 1.092], [2.185, 1.545, 1.092], [2.185, 3.09, 3.278], [2.185, 9.27, 3.278], [6.555, 3.09, 3.278], [6.555, 9.27, 3.278], [0.0, 10.816, 3.278], [0.0, 4.635, 3.278], [4.37, 10.816, 3.278], [4.37, 4.635, 3.278], [4.37, 6.18, 5.463], [4.37, 0.0, 5.463], [0.0, 6.18, 5.463], [0.0, 0.0, 5.463], [2.185, 1.545, 5.463], [2.185, 7.725, 5.463], [6.555, 1.545, 5.463], [6.555, 7.725, 5.463], [4.372, 4.484, 7.544], [0.002, 4.456, 7.612], [6.579, 9.407, 7.571], [2.158, 9.387, 7.59], [0.005, 10.945, 7.676], [4.364, 10.908, 7.689], [2.2, 2.95, 7.738], [6.542, 2.951, 7.739], [4.349, 6.444, 9.262], [8.719, 6.406, 9.332], [6.56, 7.819, 9.663], [2.145, 7.804, 9.698], [8.728, 0.104, 9.912], [4.358, 0.11, 9.913], [2.167, 1.702, 10.186], [6.55, 1.699, 10.187], [4.408, 10.218, 11.508], [0.027, 10.216, 11.519], [4.445, 5.24, 11.556], [6.532, 8.114, 12.76], [2.181, 8.172, 12.789], [2.167, 12.205, 12.87], [6.546, 12.199, 12.881], [2.144, 3.746, 12.859], [6.618, 3.704, 12.879], [8.662, 5.943, 13.517], [4.322, 1.84, 13.696], [8.713, 1.821, 13.779], [4.129, 6.001, 14.004], [4.167, 10.212, 14.1], [8.565, 10.144, 14.119], [0.123, 7.914, 15.051], [0.083, 3.953, 15.081], [4.57, 8.071, 15.13], [4.478, 3.86, 15.129], [4.502, 12.3, 15.222], [0.129, 12.25, 15.231], [2.15, 5.945, 16.321], [2.19, 1.89, 16.315], [2.145, 10.103, 16.361], [6.563, 5.946, 16.283], [6.566, 1.886, 16.328], [6.525, 10.138, 16.369], [4.207, 3.918, 17.526], [4.169, 12.173, 17.581], [4.15, 8.021, 17.515], [-0.152, 3.938, 17.5], [-0.184, 12.177, 17.592], [-0.208, 8.019, 17.469], [4.543, 5.972, 18.716], [4.492, 1.877, 18.744], [4.518, 10.087, 18.711], [0.147, 5.986, 18.728], [0.122, 1.892, 18.733], [0.141, 10.075, 18.699], [2.175, 8.033, 19.913], [2.182, 3.927, 19.932], [2.168, 12.166, 19.94], [6.548, 8.03, 19.895], [6.552, 3.919, 19.93], [6.536, 12.172, 19.918], [4.317, 5.962, 21.113], [4.395, 1.876, 21.122], [4.299, 10.121, 21.091], [-0.063, 5.965, 21.122], [0.041, 1.872, 21.118], [-0.087, 10.104, 21.077], [4.38, 8.055, 22.26], [4.267, 3.909, 22.362], [4.322, 12.176, 22.318], [-0.028, 8.057, 22.274], [-0.117, 3.898, 22.355], [-0.101, 12.164, 22.289], [2.189, 10.111, 23.486], [2.154, 6.003, 23.476], [2.2, 1.834, 23.529], [6.551, 10.128, 23.522], [6.525, 5.96, 23.507], [6.537, 1.847, 23.551]]}, "structure_relaxed_in_r2scan": {"lattice_angstrom": [[8.74, 0.0, 0.0], [0.0, 12.361, 0.0], [2.031, 4.822, 40.085]], "species": ["Ga", "Ga", "Ga", "Ga", "Ga", "Ga", "Ga", "Ga", "Ga", "Ga", "Ga", "Ga", "Y", "Y", "Y", "Y", "Y", "Y", "Sb", "Sb", "Sb", "Al", "Al", "Y", "Sb", "Sb", "Al", "Sb", "Sb", "Al", "Al", "Sb", "Sb", "Sb", "Al", "Al", "Al", "Sb", "Al", "Al", "Al", "Al", "Al", "Sb", "Sb", "Sb", "Sb", "Al", "Al", "Al", "Al", "Sb", "Sb", "Sb", "Sb", "Al", "Al", "Al", "Al", "Sb", "Sb", "Sb", "Sb", "Al", "Al", "Al", "Al", "Sb", "Sb", "Sb", "Sb", "Al", "Al", "Al", "Al", "Sb", "Sb", "Sb", "Sb", "Al", "Al", "Al", "Al", "Sb", "Sb", "Sb", "Sb", "Sb", "Sb", "Al", "Al", "Sb", "Sb", "Al", "Al", "Al", "Al", "Sb", "Sb", "Al", "Al", "Sb", "Sb", "Sb", "Sb", "Sb", "Y", "Y", "Y", "Y", "Y", "Y", "Ga", "Ga", "Ga", "Ga", "Ga", "Ga", "Ga", "Ga", "Ga", "Ga", "Ga", "Ga", "Y", "Y", "Y", "Y", "Y", "Y", "Ga", "Ga", "Ga", "Ga", "Ga", "Ga", "Ga", "Ga", "Ga", "Ga", "Ga", "Ga", "Y", "Y", "Y", "Y", "Y", "Y", "Ga", "Ga", "Ga", "Ga", "Ga", "Ga", "Ga", "Ga", "Ga", "Ga", "Ga", "Ga", "Y", "Y", "Y", "Y", "Y", "Y"], "cartesian_positions_angstrom": [[2.286, 3.261, -15.302], [6.637, 3.264, -15.301], [6.702, 7.342, -15.271], [2.424, 7.405, -15.243], [6.724, 11.424, -15.191], [2.291, 11.334, -15.183], [2.298, 1.167, -14.155], [6.774, 1.2, -14.116], [2.391, 5.248, -13.944], [6.588, 9.38, -13.913], [6.695, 5.256, -13.956], [2.312, 9.411, -13.615], [0.253, 7.18, -13.275], [4.499, 7.287, -13.04], [0.138, 3.238, -12.976], [0.134, 11.617, -12.913], [4.464, 11.602, -12.897], [4.476, 3.262, -12.915], [2.351, 1.33, -11.543], [6.567, 1.332, -11.531], [7.093, 8.384, -11.434], [6.723, 5.553, -11.44], [2.285, 5.803, -11.41], [1.95, 8.998, -10.627], [4.475, 4.885, -10.142], [0.159, 4.729, -10.048], [0.076, 1.86, -9.901], [4.296, 10.9, -9.82], [8.684, 11.157, -9.683], [6.514, 9.649, -9.238], [2.157, 10.779, -7.918], [6.577, 1.838, -7.831], [2.158, 1.697, -7.762], [2.184, 7.741, -7.725], [4.352, 6.154, -7.716], [4.433, 0.168, -7.68], [0.058, 6.145, -7.663], [6.578, 7.641, -7.544], [8.665, 0.268, -7.394], [2.185, 3.09, -5.463], [2.185, 9.27, -5.463], [6.555, 3.09, -5.463], [6.555, 9.27, -5.463], [0.0, 10.816, -5.463], [0.0, 4.635, -5.463], [4.37, 10.816, -5.463], [4.37, 4.635, -5.463], [4.37, 6.18, -3.278], [4.37, 0.0, -3.278], [0.0, 6.18, -3.278], [0.0, 0.0, -3.278], [2.185, 1.545, -3.278], [2.185, 7.725, -3.278], [6.555, 1.545, -3.278], [6.555, 7.725, -3.278], [6.555, 9.27, -1.092], [6.555, 3.09, -1.092], [2.185, 9.27, -1.092], [2.185, 3.09, -1.092], [4.37, 4.635, -1.092], [4.37, 10.816, -1.092], [0.0, 4.635, -1.092], [0.0, 10.816, -1.092], [0.0, 0.0, 1.092], [0.0, 6.18, 1.092], [4.37, 0.0, 1.092], [4.37, 6.18, 1.092], [6.555, 7.725, 1.092], [6.555, 1.545, 1.092], [2.185, 7.725, 1.092], [2.185, 1.545, 1.092], [2.185, 3.09, 3.278], [2.185, 9.27, 3.278], [6.555, 3.09, 3.278], [6.555, 9.27, 3.278], [0.0, 10.816, 3.278], [0.0, 4.635, 3.278], [4.37, 10.816, 3.278], [4.37, 4.635, 3.278], [4.37, 6.18, 5.463], [4.37, 0.0, 5.463], [0.0, 6.18, 5.463], [0.0, 0.0, 5.463], [2.185, 1.545, 5.463], [2.185, 7.725, 5.463], [6.555, 1.545, 5.463], [6.555, 7.725, 5.463], [4.369, 4.482, 7.537], [-0.007, 4.46, 7.604], [6.588, 9.389, 7.601], [2.148, 9.387, 7.604], [-0.001, 10.955, 7.688], [4.367, 10.907, 7.699], [2.194, 2.949, 7.752], [6.538, 2.944, 7.752], [4.367, 6.409, 9.301], [8.735, 6.401, 9.35], [6.56, 7.794, 9.698], [2.17, 7.792, 9.695], [8.743, 0.09, 9.943], [4.373, 0.107, 9.93], [2.182, 1.705, 10.203], [6.564, 1.704, 10.206], [4.346, 10.239, 11.54], [-0.018, 10.218, 11.552], [4.369, 5.132, 11.548], [6.52, 8.156, 12.809], [2.191, 8.146, 12.809], [2.175, 12.214, 12.939], [6.558, 12.212, 12.946], [2.136, 3.709, 12.954], [6.591, 3.697, 12.95], [8.745, 5.929, 13.578], [4.365, 1.834, 13.784], [8.74, 1.823, 13.848], [4.4, 5.982, 14.014], [4.42, 10.215, 14.153], [8.787, 10.138, 14.172], [-0.052, 7.901, 15.092], [-0.022, 3.951, 15.16], [4.299, 8.057, 15.168], [4.34, 3.865, 15.206], [4.324, 12.296, 15.3], [-0.043, 12.245, 15.292], [2.168, 5.934, 16.374], [2.167, 1.879, 16.404], [2.191, 10.143, 16.456], [6.567, 5.936, 16.383], [6.549, 1.879, 16.402], [6.562, 10.131, 16.445], [4.408, 3.921, 17.61], [4.416, 12.175, 17.672], [4.419, 8.026, 17.571], [0.036, 3.94, 17.587], [0.04, 12.178, 17.674], [0.044, 8.024, 17.523], [4.335, 5.98, 18.811], [4.323, 1.884, 18.854], [4.346, 10.081, 18.816], [-0.028, 5.992, 18.816], [-0.055, 1.9, 18.839], [-0.03, 10.071, 18.798], [2.178, 8.037, 20.014], [2.172, 3.928, 20.046], [2.173, 12.166, 20.033], [6.546, 8.033, 20.006], [6.542, 3.929, 20.048], [6.545, 12.171, 20.023], [4.316, 5.976, 21.227], [4.342, 1.883, 21.243], [4.316, 10.108, 21.216], [-0.057, 5.976, 21.238], [-0.018, 1.871, 21.233], [-0.056, 10.094, 21.202], [4.454, 8.052, 22.408], [4.41, 3.925, 22.491], [4.402, 12.172, 22.426], [0.068, 8.051, 22.413], [0.026, 3.908, 22.479], [0.012, 12.158, 22.415], [2.196, 10.124, 23.626], [2.192, 5.98, 23.625], [2.195, 1.836, 23.659], [6.542, 10.129, 23.654], [6.544, 5.967, 23.652], [6.54, 1.855, 23.684]]}}, {"contact_face": "(10-10)", "contact_strains_percent": [5.2, -0.9], "area_angstrom2": 108.0, "formula": "Al45Ga48Sb45Y31", "electron_barrier_eV": 0.78, "hole_barrier_eV": 0.79, "interface_energy_J_per_m2": 0.63, "k_mesh": [4, 2, 1], "largest_force_eV_per_angstrom": 0.076, "relaxation_settled": true, "thickest_mixed_layer_angstrom": 1.0, "contact_atoms": 79, "contact_atoms_over_3.6_angstrom_from_the_semiconductors": 57, "structure_from_the_learned_potential": {"lattice_angstrom": [[0.0, 6.18, 0.0], [-17.48, 0.0, 0.0], [-7.888, 0.105, 40.302]], "species": ["Ga", "Ga", "Ga", "Ga", "Ga", "Ga", "Ga", "Ga", "Ga", "Ga", "Ga", "Ga", "Y", "Y", "Y", "Y", "Y", "Y", "Al", "Sb", "Sb", "Sb", "Al", "Al", "Sb", "Al", "Sb", "Al", "Al", "Sb", "Al", "Sb", "Al", "Sb", "Sb", "Al", "Sb", "Al", "Sb", "Al", "Al", "Al", "Al", "Al", "Sb", "Sb", "Sb", "Sb", "Al", "Al", "Al", "Al", "Sb", "Sb", "Sb", "Sb", "Al", "Al", "Al", "Al", "Sb", "Sb", "Sb", "Sb", "Al", "Al", "Al", "Al", "Sb", "Sb", "Sb", "Sb", "Al", "Al", "Al", "Al", "Sb", "Sb", "Sb", "Sb", "Al", "Al", "Al", "Al", "Sb", "Sb", "Sb", "Sb", "Sb", "Sb", "Al", "Al", "Sb", "Al", "Al", "Sb", "Al", "Al", "Sb", "Sb", "Sb", "Al", "Al", "Sb", "Y", "Al", "Al", "Sb", "Sb", "Y", "Y", "Y", "Y", "Y", "Y", "Ga", "Ga", "Ga", "Ga", "Ga", "Ga", "Ga", "Ga", "Ga", "Ga", "Ga", "Ga", "Y", "Y", "Y", "Y", "Y", "Y", "Ga", "Ga", "Ga", "Ga", "Ga", "Ga", "Ga", "Ga", "Ga", "Ga", "Ga", "Ga", "Y", "Y", "Y", "Y", "Y", "Y", "Ga", "Ga", "Ga", "Ga", "Ga", "Ga", "Ga", "Ga", "Ga", "Ga", "Ga", "Ga", "Y", "Y", "Y", "Y", "Y", "Y"], "cartesian_positions_angstrom": [[-16.485, 3.578, -15.625], [-4.931, 3.454, -15.594], [-10.74, 3.512, -15.573], [-1.862, 0.372, -15.553], [-13.569, 0.242, -15.544], [-7.82, 0.279, -15.46], [-3.178, 2.195, -14.53], [-14.916, 2.08, -14.514], [-8.998, 2.218, -14.458], [-5.926, 5.323, -14.357], [-0.253, 5.203, -14.207], [-11.949, 5.129, -14.1], [-0.461, 2.239, -13.425], [-12.172, 1.972, -13.422], [-3.201, 5.056, -13.207], [-6.251, 2.023, -13.208], [-14.747, 4.877, -13.19], [-9.11, 5.031, -13.114], [-6.17, 4.944, -11.956], [-3.339, 1.769, -11.928], [-15.215, 1.523, -11.896], [-9.62, 1.798, -11.856], [-0.084, 5.98, -11.861], [-7.46, 0.66, -10.74], [-13.114, 4.719, -10.18], [-6.536, 3.061, -9.965], [-4.384, 4.809, -9.873], [-2.316, 3.111, -9.838], [-10.933, 3.212, -9.803], [-17.453, 4.461, -9.731], [-15.136, 3.07, -9.677], [-8.681, 4.688, -9.627], [-13.086, 6.061, -7.764], [-10.966, 1.557, -7.69], [-2.201, 1.548, -7.673], [-0.03, 6.168, -7.637], [-6.529, 1.601, -7.645], [-4.4, 0.047, -7.608], [-15.265, 1.439, -7.61], [-8.735, 0.115, -7.521], [-10.925, 3.09, -5.463], [-6.555, 3.09, -5.463], [-2.185, 3.09, -5.463], [-15.295, 3.09, -5.463], [-13.11, 4.635, -5.463], [-8.74, 4.635, -5.463], [-4.37, 4.635, -5.463], [0.0, 4.635, -5.463], [-8.74, 0.0, -3.278], [-4.37, 0.0, -3.278], [0.0, 0.0, -3.278], [-13.11, 0.0, -3.278], [-10.925, 1.545, -3.278], [-6.555, 1.545, -3.278], [-2.185, 1.545, -3.278], [-15.295, 1.545, -3.278], [-6.555, 3.09, -1.092], [-2.185, 3.09, -1.092], [-15.295, 3.09, -1.092], [-10.925, 3.09, -1.092], [-8.74, 4.635, -1.092], [-4.37, 4.635, -1.092], [0.0, 4.635, -1.092], [-13.11, 4.635, -1.092], [-4.37, 0.0, 1.092], [0.0, 0.0, 1.092], [-13.11, 0.0, 1.092], [-8.74, 0.0, 1.092], [-6.555, 1.545, 1.092], [-2.185, 1.545, 1.092], [-15.295, 1.545, 1.092], [-10.925, 1.545, 1.092], [-2.185, 3.09, 3.278], [-15.295, 3.09, 3.278], [-10.925, 3.09, 3.278], [-6.555, 3.09, 3.278], [-4.37, 4.635, 3.278], [0.0, 4.635, 3.278], [-13.11, 4.635, 3.278], [-8.74, 4.635, 3.278], [0.0, 0.0, 5.463], [-13.11, 0.0, 5.463], [-8.74, 0.0, 5.463], [-4.37, 0.0, 5.463], [-2.185, 1.545, 5.463], [-15.295, 1.545, 5.463], [-10.925, 1.545, 5.463], [-6.555, 1.545, 5.463], [-4.387, 4.583, 7.586], [-13.041, 4.603, 7.607], [-15.302, 3.184, 7.598], [-2.195, 3.113, 7.629], [-8.733, 4.578, 7.625], [-6.532, 3.023, 7.661], [-10.905, 3.0, 7.702], [-0.044, 4.735, 7.758], [-8.873, 0.146, 9.625], [-12.988, 0.059, 9.68], [-15.195, 1.507, 9.679], [-6.501, 1.452, 9.868], [-2.536, 1.71, 9.94], [-4.454, 5.751, 9.951], [-0.179, 0.076, 10.101], [-10.939, 1.762, 10.131], [-17.342, 3.222, 10.592], [-4.807, 3.098, 11.21], [-2.348, 5.091, 11.545], [-14.222, 4.844, 11.648], [-8.311, 4.752, 11.674], [-8.316, 1.938, 12.808], [-14.055, 2.012, 12.812], [-11.245, 5.17, 12.989], [-5.39, 5.386, 13.033], [-2.413, 2.24, 13.097], [-17.042, 5.498, 13.13], [-16.975, 2.408, 13.641], [-11.214, 2.163, 13.742], [-5.396, 2.233, 13.697], [-2.472, 5.384, 14.03], [-14.06, 5.39, 14.241], [-8.29, 5.349, 14.218], [-6.805, 3.665, 15.161], [-15.58, 0.921, 15.205], [-12.636, 3.628, 15.232], [-9.873, 0.703, 15.226], [-0.914, 3.832, 15.234], [-3.932, 0.824, 15.217], [-12.66, 0.718, 16.454], [-9.764, 3.686, 16.397], [-1.01, 0.767, 16.391], [-15.585, 3.812, 16.45], [-6.843, 0.706, 16.385], [-3.915, 3.792, 16.381], [-9.816, 0.582, 17.634], [-6.921, 3.62, 17.587], [-15.667, 0.631, 17.619], [-12.75, 3.677, 17.654], [-4.034, 0.58, 17.616], [-1.103, 3.666, 17.643], [-11.102, 2.311, 18.81], [-8.168, 5.382, 18.744], [-16.907, 2.361, 18.836], [-14.012, 5.447, 18.792], [-5.247, 2.339, 18.792], [-2.331, 5.456, 18.766], [-14.11, 2.204, 20.031], [-11.196, 5.294, 19.986], [-2.451, 2.197, 19.998], [-17.024, 5.315, 19.985], [-8.276, 2.19, 19.97], [-5.361, 5.285, 19.942], [-11.297, 2.051, 21.2], [-8.385, 5.149, 21.14], [-17.142, 2.027, 21.23], [-14.235, 5.17, 21.195], [-5.486, 2.017, 21.18], [-2.577, 5.138, 21.159], [-12.518, 3.858, 22.327], [-9.589, 0.745, 22.338], [-0.873, 3.848, 22.329], [-15.435, 0.76, 22.426], [-6.686, 3.843, 22.286], [-3.792, 0.72, 22.354], [-15.572, 3.748, 23.555], [-12.612, 0.603, 23.542], [-3.891, 3.684, 23.527], [-1.007, 0.558, 23.613], [-9.713, 3.759, 23.52], [-6.81, 0.57, 23.533]]}, "structure_relaxed_in_r2scan": {"lattice_angstrom": [[0.0, 6.18, 0.0], [-17.48, 0.0, 0.0], [-7.872, 0.235, 40.389]], "species": ["Ga", "Ga", "Ga", "Ga", "Ga", "Ga", "Ga", "Ga", "Ga", "Ga", "Ga", "Ga", "Y", "Y", "Y", "Y", "Y", "Y", "Al", "Sb", "Sb", "Sb", "Al", "Al", "Sb", "Al", "Sb", "Al", "Al", "Sb", "Al", "Sb", "Al", "Sb", "Sb", "Al", "Sb", "Al", "Sb", "Al", "Al", "Al", "Al", "Al", "Sb", "Sb", "Sb", "Sb", "Al", "Al", "Al", "Al", "Sb", "Sb", "Sb", "Sb", "Al", "Al", "Al", "Al", "Sb", "Sb", "Sb", "Sb", "Al", "Al", "Al", "Al", "Sb", "Sb", "Sb", "Sb", "Al", "Al", "Al", "Al", "Sb", "Sb", "Sb", "Sb", "Al", "Al", "Al", "Al", "Sb", "Sb", "Sb", "Sb", "Sb", "Sb", "Al", "Al", "Sb", "Al", "Al", "Sb", "Al", "Al", "Sb", "Sb", "Sb", "Al", "Al", "Sb", "Y", "Al", "Al", "Sb", "Sb", "Y", "Y", "Y", "Y", "Y", "Y", "Ga", "Ga", "Ga", "Ga", "Ga", "Ga", "Ga", "Ga", "Ga", "Ga", "Ga", "Ga", "Y", "Y", "Y", "Y", "Y", "Y", "Ga", "Ga", "Ga", "Ga", "Ga", "Ga", "Ga", "Ga", "Ga", "Ga", "Ga", "Ga", "Y", "Y", "Y", "Y", "Y", "Y", "Ga", "Ga", "Ga", "Ga", "Ga", "Ga", "Ga", "Ga", "Ga", "Ga", "Ga", "Ga", "Y", "Y", "Y", "Y", "Y", "Y"], "cartesian_positions_angstrom": [[-16.412, 3.658, -15.628], [-4.787, 3.594, -15.62], [-10.697, 3.572, -15.597], [-1.825, 0.447, -15.603], [-13.566, 0.277, -15.573], [-7.802, 0.356, -15.482], [-3.304, 2.053, -14.546], [-15.008, 2.001, -14.542], [-9.102, 2.147, -14.466], [-6.096, 5.191, -14.372], [-0.394, 5.12, -14.246], [-12.046, 5.052, -14.159], [-0.504, 2.205, -13.467], [-12.233, 1.955, -13.463], [-3.269, 5.09, -13.249], [-6.303, 2.018, -13.218], [-14.834, 4.863, -13.223], [-9.184, 5.002, -13.149], [-6.195, 4.945, -11.936], [-3.401, 1.813, -11.932], [-15.278, 1.505, -11.914], [-9.73, 1.743, -11.861], [-0.153, 5.961, -11.888], [-7.56, 0.664, -10.791], [-13.12, 4.729, -10.172], [-6.532, 2.985, -9.994], [-4.431, 4.777, -9.844], [-2.331, 3.124, -9.862], [-10.929, 3.228, -9.819], [-17.461, 4.458, -9.753], [-15.152, 3.063, -9.714], [-8.664, 4.658, -9.632], [-13.092, 6.06, -7.773], [-10.965, 1.558, -7.692], [-2.21, 1.553, -7.683], [-0.033, 6.165, -7.66], [-6.542, 1.609, -7.622], [-4.414, 0.049, -7.608], [-15.269, 1.448, -7.616], [-8.733, 0.101, -7.538], [-10.925, 3.09, -5.463], [-6.555, 3.09, -5.463], [-2.185, 3.09, -5.463], [-15.295, 3.09, -5.463], [-13.11, 4.635, -5.463], [-8.74, 4.635, -5.463], [-4.37, 4.635, -5.463], [0.0, 4.635, -5.463], [-8.74, 0.0, -3.278], [-4.37, 0.0, -3.278], [0.0, 0.0, -3.278], [-13.11, 0.0, -3.278], [-10.925, 1.545, -3.278], [-6.555, 1.545, -3.278], [-2.185, 1.545, -3.278], [-15.295, 1.545, -3.278], [-6.555, 3.09, -1.092], [-2.185, 3.09, -1.092], [-15.295, 3.09, -1.092], [-10.925, 3.09, -1.092], [-8.74, 4.635, -1.092], [-4.37, 4.635, -1.092], [0.0, 4.635, -1.092], [-13.11, 4.635, -1.092], [-4.37, 0.0, 1.092], [0.0, 0.0, 1.092], [-13.11, 0.0, 1.092], [-8.74, 0.0, 1.092], [-6.555, 1.545, 1.092], [-2.185, 1.545, 1.092], [-15.295, 1.545, 1.092], [-10.925, 1.545, 1.092], [-2.185, 3.09, 3.278], [-15.295, 3.09, 3.278], [-10.925, 3.09, 3.278], [-6.555, 3.09, 3.278], [-4.37, 4.635, 3.278], [0.0, 4.635, 3.278], [-13.11, 4.635, 3.278], [-8.74, 4.635, 3.278], [0.0, 0.0, 5.463], [-13.11, 0.0, 5.463], [-8.74, 0.0, 5.463], [-4.37, 0.0, 5.463], [-2.185, 1.545, 5.463], [-15.295, 1.545, 5.463], [-10.925, 1.545, 5.463], [-6.555, 1.545, 5.463], [-4.372, 4.6, 7.602], [-13.046, 4.602, 7.603], [-15.296, 3.165, 7.622], [-2.191, 3.114, 7.644], [-8.74, 4.595, 7.632], [-6.526, 3.044, 7.656], [-10.903, 2.994, 7.712], [-0.034, 4.729, 7.741], [-8.862, 0.134, 9.671], [-13.013, 0.045, 9.698], [-15.187, 1.532, 9.723], [-6.488, 1.396, 9.789], [-2.518, 1.728, 9.946], [-4.394, 5.728, 10.007], [-0.165, 0.063, 10.106], [-10.944, 1.738, 10.12], [-17.369, 3.232, 10.63], [-4.956, 2.989, 11.308], [-2.357, 4.979, 11.558], [-14.233, 4.814, 11.637], [-8.3, 4.695, 11.667], [-8.298, 1.92, 12.86], [-14.051, 2.014, 12.884], [-11.232, 5.144, 13.0], [-5.354, 5.364, 13.033], [-2.406, 2.186, 13.104], [-17.026, 5.446, 13.161], [-16.957, 2.375, 13.725], [-11.196, 2.153, 13.855], [-5.39, 2.173, 13.824], [-2.445, 5.363, 14.033], [-14.016, 5.374, 14.219], [-8.212, 5.358, 14.202], [-6.876, 3.584, 15.19], [-15.574, 0.818, 15.24], [-12.692, 3.575, 15.253], [-9.858, 0.613, 15.243], [-0.987, 3.743, 15.252], [-3.945, 0.716, 15.25], [-12.644, 0.662, 16.47], [-9.755, 3.673, 16.422], [-0.991, 0.715, 16.444], [-15.576, 3.782, 16.428], [-6.824, 0.654, 16.442], [-3.911, 3.753, 16.408], [-9.697, 0.683, 17.658], [-6.786, 3.767, 17.619], [-15.534, 0.722, 17.663], [-12.622, 3.803, 17.67], [-3.877, 0.714, 17.658], [-0.966, 3.795, 17.67], [-11.242, 2.162, 18.823], [-8.323, 5.23, 18.789], [-17.05, 2.193, 18.84], [-14.172, 5.273, 18.832], [-5.406, 2.179, 18.821], [-2.496, 5.274, 18.806], [-14.119, 2.23, 20.056], [-11.199, 5.301, 20.019], [-2.457, 2.216, 20.035], [-17.028, 5.333, 20.044], [-8.286, 2.212, 20.011], [-5.375, 5.303, 20.006], [-11.155, 2.258, 21.24], [-8.241, 5.352, 21.206], [-16.982, 2.26, 21.261], [-14.083, 5.384, 21.256], [-5.337, 2.245, 21.227], [-2.429, 5.352, 21.228], [-12.684, 3.752, 22.37], [-9.789, 0.625, 22.377], [-1.02, 3.755, 22.385], [-15.61, 0.665, 22.464], [-6.873, 3.723, 22.369], [-3.958, 0.639, 22.393], [-15.575, 3.818, 23.646], [-12.666, 0.711, 23.603], [-3.915, 3.757, 23.586], [-1.036, 0.679, 23.632], [-9.73, 3.83, 23.594], [-6.844, 0.663, 23.567]]}}], "notes_on_the_results": {"notes": ["in cells 1 and 2 the two interfaces together are rich in the semiconductor's anions, as the search could choose among a face's endings and add atoms; a real contact with fewer to draw on could have another barrier", "the search could add or remove atoms at the chemical potentials given, as if from a reservoir, and the interface energy includes what that gained; had the two crystals been their only source, with pure elements left over, the same cells would give 1.10 J/m², or less if those elements reacted in turn"]}, "run_times": ["structure search with the learned potential PET-MAD, 4 runs (166 to 176 atoms): 781 to 1,358 s each on 16 vCPUs (AMD EPYC).", "r²SCAN relaxation in our DFT code (176 atoms): 137 s on 60 vCPUs (AMD EPYC).", "r²SCAN single point in our DFT code (176 atoms): 421 s on 60 vCPUs (Intel Xeon).", "r²SCAN relaxation in our DFT code, 2 runs (166 to 169 atoms): 541 to 1,193 s each on 16 vCPUs (Intel Xeon).", "r²SCAN single point in our DFT code, 2 runs (166 to 169 atoms): 99 to 168 s each on 60 vCPUs (AMD EPYC, Intel Xeon)."]}